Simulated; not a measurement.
{"formula": "BiSnSe", "space_group": "R3m", "property": "band gap", "method": {"name": "HSE06, without phonons or spin–orbit coupling, but for the values that name the coupling", "program": "dft", "known_error": "In our tests HSE06 closed several narrow gaps, of up to 0.3 eV, and an optical one of 0.75 eV. A zero can also be false where the real crystal has a lower symmetry."}, "notes": ["The calculation keeps the crystal's symmetry, so it could miss a gap that needs orbitals or charges to order, or atoms to pair."], "caution": "The crystal's structure or ground state is in some doubt; see the notes after the results.", "values": {"band_gap_eV": 0.0, "band_gap_with_spin_orbit_eV": 0.0}, "structure": {"cell": {"a": 4.211, "c": 36.465}, "sites": [["Bi", "3a", 0, 0, 0], ["Bi", "3a", 0, 0, 0.2848], ["Sn", "3a", 0, 0, 0.4082], ["Sn", "3a", 0, 0, 0.843], ["Se", "3a", 0, 0, 0.1151], ["Se", "3a", 0, 0, 0.5483]], "relaxed_in": "r²SCAN+rVV10", "starting_structure": "a calculated one from the Alexandria database"}, "ground_state": {"method": "r²SCAN+rVV10", "program": "dft", "energy_above_hull_meV_per_atom": 87, "band_gap_eV": 0.0, "band_gap_with_spin_orbit_eV": 0.0, "magnetic_order": "none"}, "notes_on_the_results": {"notes": ["The valence and conduction bands overlap, by at least 0.03 eV.", "When HSE06 is made self-consistent with spin–orbit coupling, any gap is still under 0.05 eV.", "The remaining notes are on the crystal's structure and ground state.", "The ground state's bands, in r²SCAN+rVV10, touch or overlap only slightly, and that functional can close a real gap.", "Spin–orbit coupling takes the ground state's density of states at the Fermi level from 0.10 to 0.20 per eV per atom."]}, "run_times": {"this_property": ["HSE06 single point with band energies (6 atoms, 100 k-points, bands at 8 k-points): 58 s on 16 vCPUs (Intel Xeon).", "HSE06+SOC single point with band energies (6 atoms, 100 k-points, bands at 3 k-points): 11 min on 16 vCPUs (Intel Xeon).", "Together these used 3.3 vCPU-hours."]}}